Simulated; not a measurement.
{"formula": "BaVS3", "space_group": "Cc", "property": "vacancy", "of": {"defect": "V vacancy", "charge": 0}, "method": {"name": "r²SCAN supercell, relaxed in a fixed cell", "program": "dft", "known_error": "In 25 pure metals the vacancy's energy was 0.3 eV from the measured one on average and up to 1.1 eV off, and five vacancies other than O's in compounds with a gap were 0.2 to 1.1 eV too low; no alloy or metallic compound was checked, and of magnetic compounds only two oxides, whose O vacancies were 0.3 and 0.9 eV too high."}, "notes": ["It is in a ferromagnetic supercell of 60 atoms that repeats every 11.8 Å.", "In the compound the chemical potential of V is at most its element's, and wherever it is lower, the vacancy costs less by as much.", "Only the neutral defect was calculated, though in a crystal with a gap a charged one may cost less.", "The remaining notes are on the crystal's structure and ground state.", "r²SCAN can choose the wrong magnetic order, or give one to a crystal that really has none."], "caution": "The crystal's structure or ground state is in some doubt; see the notes after the results.", "values": {"formation_energy_with_its_atom_put_in_its_element_eV": 4.54, "the_same_with_no_atom_moved_eV": 6.48, "element_as": "bcc V (space group Im-3m)", "change_of_net_moment_muB": -3.0}, "structure": {"cell": {"a": 6.882, "b": 11.819, "c": 5.922, "beta": 99.84}, "sites": [["Ba", "4a", 0, 0.1703, 0], ["V", "4a", 0.0161, 0.457, 0.6855], ["S", "4a", 0.017, 0.2975, 0.5146], ["S", "4a", 0.2461, 0.4381, 0.0302], ["S", "4a", 0.2834, 0.0593, 0.4337]], "relaxed_in": "r²SCAN", "starting_structure": "a calculated one from the Materials Project"}, "ground_state": {"method": "r²SCAN", "program": "dft", "energy_above_hull_meV_per_atom": 6, "magnetic_order": "ferromagnetic"}, "notes_on_the_results": {"notes": ["A magnetic order or a slight distortion makes its V atoms unlike, and this is the cheapest that was calculated.", "Relaxing moves the nearest atoms: 5 S by between 0.52 Å inwards and 0.27 Å outwards. The distances that shorten by 0.4 Å or more, to under 3.6 Å, are 1 S–S from 3.49 to 2.07 Å, 1 S–V from 3.49 to 2.78 Å and 1 S–S from 3.88 to 3.41 Å.", "The crystal's gap in r²SCAN is 0.73 eV, and the vacancy leaves no level deep in it, and no free electrons or holes.", "A learned potential (PET-OMat) gave DFT its first guesses. It also pushed the atoms around this vacancy to look for other minima, and the lowest that it reached in that way led DFT to the form that counts. Such a search can miss a still lower one. 20 further starting structures for DFT had a new bond or two between the vacancy's anions, or one anion moved into the empty site. Those gave no clearly lower form. Also relaxed: another V from a pushed guess, 0.04 eV higher (its largest move is S's 0.76 Å and its shortest new contact is S–S at 2.07 Å); another V from a starting structure with bonded anions, 0.25 eV higher (its largest move is S's 0.93 Å and its shortest new contact is S–S at 2.11 Å); V from a starting structure with bonded anions, 0.31 eV higher (its largest move is V's 0.94 Å and its shortest new contact is S–S at 2.06 Å); another V from a starting structure with bonded anions, 0.32 eV higher; another V from the undistorted crystal, 0.33 eV higher; V from its first guess, 0.35 eV higher; another V from its first guess, 0.36 eV higher; V from the undistorted crystal, 0.37 eV higher; V from a starting structure with an anion in the empty site, 0.39 eV higher; another V from a starting structure with an anion in the empty site, 0.43 eV higher; V from a starting structure with an anion in the empty site, 0.45 eV higher; another V from a starting structure with bonded anions, 0.47 eV higher; and 8 more.", "The remaining notes are on the crystal's structure and ground state.", "The crystal's relaxation began in space group C222_1 with 10 atoms in the primitive cell, and didn't keep that symmetry.", "Without a U, the gap in r²SCAN of a compound with moments on an open d shell can be several times too narrow."]}, "run_times": {"this_property": ["The learned potential PET-OMat, relaxations of a supercell with a vacancy (59 atoms, 2 defect positions): 73 s on 16 vCPUs (AMD EPYC).", "r²SCAN relaxation in a fixed cell, 27 runs (8 k-points, spin-polarised): from 80 s (59 atoms, 10 steps) to 7.0 min (59 atoms, 17 steps) on 16 vCPUs, summing to 99 min.", "r²SCAN single point, 10 runs (spin-polarised): from 13 s (20 atoms, 24 k-points) to 3.5 min (59 atoms, 36 k-points) on 16 vCPUs, summing to 12 min.", "Together these used 30 vCPU-hours.", "Its runs, timed or not, include those on the perfect crystal, but not any shared ones behind its element's energy."]}}